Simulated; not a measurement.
{"formula": "Ca2MnWO6", "space_group": "R3", "property": "magnetic ground state among collinear orders", "method": {"name": "r²SCAN+U (U = 1.7 eV on Mn and 3 eV on W)", "program": "dft", "known_error": "On oxides and halides with a U in our tests, it told rightly whether a magnet has a net moment or is an antiferromagnet in 158 of 184, missed measured ordered moments by 0.3 μB on average, and gave an order to 10 of 11 that really have none. Its competing phases and elements may have used one too. Put on one zero, their energies agreed within 0.13 meV per atom in nine of ten, but about one magnetic run in fifty ended in another state."}, "notes": ["The moments are spins alone, and a site's is that within a sphere whose radius is about 0.4 of its atom's shortest bond.", "The values with spin–orbit coupling rest on a further run, with no atom moved and the spins started along c. All the others leave it out.", "In our tests on oxides of divalent Mn or Ni, the gap in r²SCAN with a U was mostly too narrow, by up to 1.8 eV.", "With spin–orbit coupling a gap in r²SCAN+U is usually too narrow, so it needn't be nearer the real one than the gap without."], "caution": "Some of these results are doubtful; see the notes after them.", "structure": {"cell": {"a": 5.558, "c": 13.85}, "sites": [["Ca", "3a", 0, 0, 0], ["Ca", "3a", 0, 0, 0.4999], ["Mn", "3a", 0, 0, 0.2327], ["W", "3a", 0, 0, 0.7256], ["O", "9b", 0.0129, 0.418, 0.4625], ["O", "9b", 0.0888, 0.7211, 0.3035]], "relaxed_in": "r²SCAN+U (U = 1.7 eV on Mn and 3 eV on W)", "starting_structure": "a calculated one from the Materials Project"}, "values": {"magnetic_order": "antiferromagnetic", "kind_of_order_is_decided_in_this_method": true, "net_moment_μB_per_formula_unit": 0.0, "site_moments_μB": {"Mn": [4.13, -4.13]}, "with_spin_orbit": {"sizes_of_spin_moments_μB": {"Mn": 4.13}}, "without_it_on_the_same_k_points": {"sizes_of_spin_moments_μB": {"Mn": 4.13}}, "list_of_orders": [{"order": "the ground state's order (spins opposed in 2/3 of the Mn–Mn pairs at 5.56 Å and 1/3 at 5.62 Å)", "energy_meV_per_magnetic_atom": -5.8}, {"order": "spins opposed in none of the Mn–Mn pairs at 5.56 Å and all at 5.62 Å", "energy_meV_per_magnetic_atom": -5.0}, {"order": "spins opposed in 2/3 of the Mn–Mn pairs at 5.56 Å and 2/3 at 5.62 Å", "energy_meV_per_magnetic_atom": -4.4}, {"order": "parallel spins", "energy_meV_per_magnetic_atom": 0}]}, "ground_state": {"method": "r²SCAN+U", "program": "dft", "energy_above_hull_meV_per_atom": 25}, "notes_on_the_results": {"notes": ["By their coarse meshes of k-points, the list's energies can be several meV off.", "The crystal lies 25 meV per atom above another structure of this formula, one from the Materials Project in space group P2_1/c.", "Spins are opposed in 2/3 of the Mn–Mn pairs at 5.56 Å and in 1/3 at 5.62 Å. The spins form alternating (101) layers, 4.5 Å apart.", "This is the lowest state found from four collinear starts. The list's distances and energies, per Mn, are from rougher runs with fewer k-points, on the structure relaxed from parallel spins. With the full k-points, and relaxed only where that promised a gain, this state lies 5.7 meV per Mn below parallel spins. Relaxing this order promised next to no gain, so its structure is the one to which the parallel start relaxed."]}}